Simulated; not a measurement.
{"formula": "Bi2O2(SeO4)", "space_group": "Ccce", "property": "point defect", "of": {"defect": "Bi vacancy"}, "method": {"name": "HSE06 supercell at one k-point, with the atoms held where r²SCAN left them after a search in PBEsol, and corrected for its size", "program": "VASP 6.6.1, with our DFT code for the band gap and the permittivities, and pydefect 0.10.1 for the correction"}, "notes": ["Charges from +3 to −3 were calculated, in a supercell of 72 atoms whose images lie 10.0 Å apart. There, at one mean-value k-point, away from Γ, VASP relaxed 44 defect structures with PBEsol, and then, with r²SCAN, the best at each charge that the defect held. A relaxation stops, often at its first step in the second functional, once it is predicted to gain under 4 meV more in the first or 8 meV in the second, and that gain is counted. One that runs out of steps may have up to 50 meV left. The size correction (after Kumagai and Oba) uses a static permittivity of 23 to 63 by axis.", "At a charge of −1 or above, the vacancy's holes can bond the anions around it in many ways. So further starting structures brought those anions together, or moved one towards the empty site. The most promising new structures, if any, were also relaxed in r²SCAN, and count where it finds them clearly lower. A still lower one isn't ruled out.", "Each charge's spin was chosen at a k-point that splits degenerate levels, and in PBEsol unless another came close there, so a higher one may be the true one. Only the nearest neighbours are listed, so longer bonds may be left out.", "The remaining notes are on the crystal's structure and ground state.", "With spin–orbit coupling a gap in r²SCAN is usually too narrow, so it needn't be nearer the real one than the gap without."], "caution": "Some of these results are doubtful; see the notes after them.", "values": {"host_band_gap_eV": 3.53, "stable_charges": [2, 1, -3], "further_charges_may_be_stable": true, "transition_levels": [{"charges": "+2/+1", "above_valence_band_eV": 0.53, "below_conduction_band_eV": 3.0}, {"charges": "+1/-3", "above_valence_band_eV": 1.21, "below_conduction_band_eV": 2.32}]}, "structure": {"origin_choice": 2, "cell": {"a": 5.727, "b": 15.221, "c": 5.746}, "sites": [["Bi", "8f", 0, 0.5788, 0.25], ["Se", "4a", 0, 0.25, 0.25], ["O", "8h", 0.25, 0, 0.0116], ["O", "16i", 0.1569, 0.1803, 0.4063]], "relaxed_in": "r²SCAN", "starting_structure": "a guess, made by putting other elements into another crystal's structure, and relaxing or resizing it with learned potentials"}, "ground_state": {"method": "r²SCAN", "program": "our DFT code", "energy_above_hull_meV_per_atom": 9, "magnetic_order": "none"}, "notes_on_the_results": {"notes": ["VASP then ran HSE06 on seven of the defect's structures and on the perfect cell, with the atoms held. Those are the states that were stable in r²SCAN or might become so, and the hybrid hasn't tested any other charge. The valence-band top is the perfect cell's highest level, moved by r²SCAN's step from its k-point to the true top, and the gap of 3.5 eV is HSE06's by our DFT code. These values leave out spin–orbit coupling, which narrows the ground state's gap by 0.48 eV.", "A hybrid can put a charge's structures and spins in another order than r²SCAN does, and tends to favour bonds between anions. So any other one that r²SCAN had relaxed was to be repeated too, if by r²SCAN's differences of energy it would come within 0.2 eV of being stable in HSE06, within 0.5 eV at a charge that HSE06 hadn't yet run, or within 0.8 eV where it has more such bonds than r²SCAN's choice. That added two runs, at a charge of +1 and −1, but none of them changes the stable states. One further state at a charge of +3 was left out, since r²SCAN holds its carriers only loosely. It is probably stable all the same.", "As the Fermi level rises through the gap, the defect's charge seems to go from +2 to +1, then −3. (+2/+1) lies 0.53 eV above the valence-band top and 3.00 eV below the conduction-band bottom. (+1/−3) lies 1.21 eV above the valence-band top and 2.32 eV below the conduction-band bottom. It takes more than one electron at once (negative U), and there the charge 0 lies 0.33 eV higher, −1 lies 0.35 eV higher and −2 lies 0.62 eV higher.", "At a charge of −3, its 8 nearest O (at first 2.32 to 2.66 Å away) move by 0.1 to 0.3 Å outwards. At a charge of +1, with two unpaired electrons and 97% of the atoms' spin on two O, one O atom nearby moves 1.1 Å towards the site, and then has 1 O at 1.22 Å, while one other O atom moves 1.1 Å towards the site. At a charge of +2, with one unpaired electron and 92% of the atoms' spin on three O, one O atom nearby moves 1.8 Å towards the site, and then has 2 O at 1.36 Å, while one other O atom moves 0.9 Å towards the site.", "At a charge of −1, HSE06 leaves a force of 2.5 eV/Å, net of any in the perfect cell, on an atom of a localised state that misses being stable by 0.35 eV, so that state might gain up to some tenths of an eV by relaxing.", "Where this defect's charge is +2 or +1, an atom has left its site, or a carrier lies some way off, so the defect has no clear centre. The size correction's point charge is then put at whichever of several places, among the defect's parts, makes the correction largest. One point charge describes so extended a defect only roughly, so those energies and their levels are less sure.", "In the study in r²SCAN, the last hole at a charge of +2 is bound hardly more deeply, if at all, than one that traps itself in the perfect crystal, which gains 0.65 eV with its self-interaction avoided. So it may belong or pass to the host, and that charge may not be stable. In such a compound of Bi, HSE06's gap may be too wide as well as too narrow, and the levels' depths err with it.", "The remaining notes are on the crystal's structure and ground state.", "Without spin–orbit coupling, a wide gap in r²SCAN of an oxide of Bi is typically within about 10% of the measured edge of absorption."], "on_the_method": {"known_error": "This sort of defect wasn't checked systematically, but donors' levels deeper than 0.1 eV were 0.3 eV from measured ones on average, and anion vacancies' 0.5 eV."}}, "run_times": {"this_property": ["Our DFT code, r²SCAN single point, 2 runs (18 atoms): 10 s (36 k-points) and 22 s (160 k-points) on 4 vCPUs (AMD EPYC).", "Our DFT code, HSE06 single point with band energies (18 atoms, 36 k-points, bands at 3 k-points): 70 s on 16 vCPUs (AMD EPYC).", "Our DFT code, r²SCAN single point with band energies (18 atoms, 72 k-points, bands at 4 k-points): 17 s on 4 vCPUs (AMD EPYC).", "Our DFT code, r²SCAN DFPT Γ-point phonons, permittivity and Born charges with their ground state (18 atoms, 75 k-points, further k-points of its own for the field's response): 56 s on 16 vCPUs (AMD EPYC).", "pydefect, finite-size charge corrections, 64 runs: 2 to 5 s each on 4 vCPUs (AMD EPYC), summing to 3.1 min.", "Its runs, timed or not, include those on the perfect crystal, and the semilocal search for the defect's structures."]}}